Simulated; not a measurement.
{"formula": "Cs3Na2CuAs2", "space_group": "P6_3/mmc", "property": "relaxed structure and formation energy", "method": {"name": "r²SCAN+rVV10", "program": "dft"}, "notes": ["A learned potential took the relaxation's first steps, and DFT finished it. No distortion of lower symmetry was looked for, except any that an order of spins or orbitals brings, so the crystal may be unstable against one.", "The hull is built from a list of measured and predicted phases of these elements, in the same method. Most of those were relaxed by a learned potential and then loosely by DFT, which in a few left the potential's cell as it was.", "In our tests the cohesive energies of 22 transition metals missed by 0.4 eV per atom on average, and a compound carries its elements' errors in proportion.", "A label such as Cs1 counts that element's sites, in the structure's order.", "The formation energy is relative to bcc Cs, bcc Na, fcc Cu and grey As.", "Our list of phases has no other structure of this formula, so none was compared."], "caution": "Some of these results are doubtful; see the notes after them.", "values": {"formation_energy_eV_per_atom": -0.448, "energy_above_hull_meV_per_atom": 41, "cohesive_energy_eV_per_atom": 2.3, "band_gap_eV": 0.66, "gap_is_direct": true, "least_direct_gap_eV": 0.66, "density_g_per_cm3": 4.02, "volume_Å3_per_atom": 33.99, "magnetic_order": "none", "dimensions_of_bonding": 3, "is_polar": false, "nearest_neighbours_Å": {"Cu–As": 2.31, "Cs–Cu": 3.21, "Na–As": 3.23, "Cs–As": 3.65}, "neighbours": {"Cs1": "3 Cu at 3.21 Å, 6 Na at 3.77 Å and 2 Cs at 4.04 Å", "Cs2": "4 As (3 at 3.65 and 1 at 3.81 Å), 3 Na at 3.81 Å and 4 Cs (3 at 3.83 and 1 at 4.04 Å) [CsAs₄ tetrahedron, angles 99 to 118°]", "Na": "3 As at 3.23 Å, 3 Cu at 3.77 Å and 6 Cs (3 at 3.77 and 3 at 3.81 Å)", "Cu": "2 As at 2.31 Å (180° apart) and 3 Cs at 3.21 Å", "As": "1 Cu at 2.31 Å, 3 Na at 3.23 Å and 4 Cs (3 at 3.65 and 1 at 3.81 Å) [AsCuNa₃Cs₄ cube]"}, "shortest_distances_of_other_pairs_Å": {"Na–Na": 3.97}, "lowest_mixture_of_other_formulas": [{"formula": "Na3As", "space_group": "P6_3/mmc", "share_of_atoms": 0.333, "formation_energy_eV_per_atom": -0.544, "structure_is_from": "the Materials Project"}, {"formula": "Cs5CuAs2", "space_group": "R-3m", "share_of_atoms": 0.333, "formation_energy_eV_per_atom": -0.474, "structure_is_by_analogy": true}, {"formula": "Cs2CuAs", "space_group": "Cmcm", "share_of_atoms": 0.333, "formation_energy_eV_per_atom": -0.447, "structure_is_by_analogy": true}], "energy_above_that_mixture_meV_per_atom": 41}, "structure": {"cell": {"a": 5.558, "c": 20.328}, "sites": [["Cs", "2c", "1/3", "2/3", 0.25], ["Cs", "4f", "1/3", "2/3", 0.0512], ["Na", "4e", 0, 0, 0.1524], ["Cu", "2d", "1/3", "2/3", 0.75], ["As", "4f", "1/3", "2/3", 0.6363]], "relaxed_in": "r²SCAN+rVV10", "before_relaxation": {"source": "a calculated one, made by putting other elements into a structure from the Materials Project or the Crystallography Open Database and relaxing it with the learned potential PET-OMat", "space_group": "P6_3/mmc", "cell": {"a": 5.65, "c": 20.867}, "sites": [["Cs", "2c", "1/3", "2/3", 0.25], ["Cs", "4f", "1/3", "2/3", 0.0547], ["Na", "4e", 0, 0, 0.1533], ["Cu", "2d", "1/3", "2/3", 0.75], ["As", "4f", "1/3", "2/3", 0.6376]]}}, "notes_on_the_results": {"notes": ["With a gap as narrow as this crystal's, r²SCAN+rVV10 can put the wrong valley lowest, as it does in Ge.", "Through its 3 As, Na shares corners with 6 Na (Na–As–Na 119°). That count leaves out Cs and Cu.", "No moments survive from a start with parallel spins.", "The band gap is direct, at Γ.", "At its size, the gap in r²SCAN+rVV10 is typically 20 to 40% too narrow, by our tests, and can be under half the real one."], "on_the_method": {"known_error": "On compounds with a large volume per atom in our tests, it missed measured formation enthalpies by 0.06 eV per atom and volumes by 1.7% on average. Its competing phases and elements may have used any of our builds. Put on one zero, their energies agreed within 0.13 meV per atom in nine of ten, but about one magnetic run in fifty ended in another state."}}, "run_times": {"relaxation_and_ground_state": ["The learned potential PET-MAD, first guess at the structure, which DFT may not use (16 atoms): 16 s on 4 vCPUs (AMD EPYC).", "r²SCAN+rVV10 single point, 3 runs (16 atoms): from 19 s (32 k-points, spin-polarised) to 47 s (98 k-points) on 4 vCPUs, summing to 92 s.", "r²SCAN+rVV10 relaxation (16 atoms, 50 k-points, 7 steps): 34 s on 4 vCPUs (Intel Xeon 6975P-C).", "r²SCAN+rVV10 single point with band energies, 2 runs (16 atoms, 72 k-points): 22 s (bands at 3 k-points) and 41 s (bands at 46 k-points) on 4 vCPUs (Intel Xeon 6975P-C).", "Together these used 14 vCPU-minutes."]}}